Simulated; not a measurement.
{"material": "SrVO₃ on 3C-SiC(001)", "family": "contacts to silicon carbide", "design": {"semiconductor": "3C-SiC", "face": "(001)", "contact": "SrVO3"}, "name": "SrVO₃ on 3C-SiC(001)", "semiconductor": "3C-SiC", "semiconductor_face": "(001)", "contact": "SrVO3", "contact_structure": "relaxed from COD 1512117", "contact_space_group": "Pm-3m", "spin": "none, so any magnetic order is left out", "terminating_element": null, "segregated_element": null, "method": "Periodic cells of alternating semiconductor and contact, each with two interfaces and its own orientation of the contact, which takes the strain. The learned potential PET-MAD chose each cell's endings and arrangement. Our DFT code then relaxed all but the semiconductor's middle in r²SCAN (PAW, 480 eV). A barrier joins r²SCAN's Fermi level to the bulk's HSE06 band edges through the electrostatic potential in that middle, with spin–orbit coupling in the valence edge. It and the interface energy are means of the cell's two interfaces. The interface energy is against the bulk semiconductor and the strained contact, whose strain energy is the learned potential's, at the chemical potentials given, which are in the middle of any range that is left free, and against the pure element for any added atoms. That with no reservoir has each cell at the potentials that favour it least, of those that the two crystals allow. A relaxation has settled once its forces are under 0.12 eV/Å and the next step promises under 0.03 eV, or once they are under 0.35 eV/Å and two steps have gained under 0.03 eV.", "check_against_measurements": {"summary": "This method failed its comparison with measurements on such contacts. Against 8 published barriers of cleanly laid or reacted contacts on bare 6H-SiC, it was 0.39 eV off (root mean square), and 0.18 eV too high on average. Seven more, on oxygen-covered 3C-SiC, were 0.71 eV too low. Over all 15, the difference between two contacts was 0.51 eV off, which is worse than the 0.41 eV of predicting none, and had the right sign in only 12 of 23 pairs that differ by 0.2 eV or more. Most compounds, and interface energies, are unchecked. The calculated gaps are 0.11 to 0.14 eV under the measured ones in Hara's thesis (Kyoto University). So these values are this method's, and aren't known to be a real contact's.", "properties": {}}, "notes": ["every interface is clean and at 0 K; the search lets the outer 3 to 4 Å of each crystal mix, which for a reactive metal can take up most or all of the contact, as that may be only 11 Å thick", "the search is short and can miss the lowest arrangement, and the barriers have no image lowering or band bending", "the k-mesh is shifted to leave out the zone's centre, so states at a band's very edge aren't sampled; a negative barrier means that the Fermi level lies in the band, and its size is rough", "VASP supplied the band edges' small steps from the k-mesh to the true extrema, and the spin–orbit shift"], "caution": "Some of these results are doubtful; see the notes after them.", "electron_barrier_eV": -0.1, "hole_barrier_eV": 2.32, "hse06_band_gap_eV": 2.22, "interface_energy_J_per_m2": -1.25, "interface_energy_with_no_reservoir_J_per_m2": 2.96, "values_are": "means over the cells", "cells_without_a_result": 0, "barrier_standard_error_eV": 0.47, "barrier_standard_error_is": "from the difference between a cell's two interfaces", "chemical_potentials_against_the_elements_eV": {"Si": -0.36, "C": -0.36, "Sr": -5.05, "V": -5.05, "O": -1.68}, "cells": [{"contact_face": "(100)", "contact_strains_percent": [1.7, 1.7], "area_angstrom2": 75.8, "formula": "C72O53Si80Sr15V13", "electron_barrier_eV": -0.1, "hole_barrier_eV": 2.32, "interface_energy_J_per_m2": -1.25, "rough_electron_barriers_at_the_semiconductors_upper_and_lower_faces_from_the_field_in_its_middle_eV": [0.37, -0.57], "k_mesh": [4, 4, 1], "largest_force_eV_per_angstrom": 0.075, "relaxation_settled": true, "thickest_mixed_layer_angstrom": 0.0, "contact_atoms": 81, "contact_atoms_over_3.6_angstrom_from_the_semiconductors": 60, "structure_from_the_learned_potential": {"lattice_angstrom": [[6.157, 6.157, 0.0], [-6.157, 6.157, 0.0], [1.314, -2.427, 34.665]], "species": ["Sr", "Sr", "O", "O", "O", "Sr", "Sr", "O", "Sr", "O", "O", "V", "V", "O", "O", "O", "O", "O", "O", "O", "O", "O", "Si", "Si", "Si", "Si", "Si", "Si", "Si", "Si", "C", "C", "C", "C", "C", "C", "C", "C", "Si", "Si", "Si", "Si", "Si", "Si", "Si", "Si", "C", "C", "C", "C", "C", "C", "C", "C", "Si", "Si", "Si", "Si", "Si", "Si", "Si", "Si", "C", "C", "C", "C", "C", "C", "C", "C", "Si", "Si", "Si", "Si", "Si", "Si", "Si", "Si", "C", "C", "C", "C", "C", "C", "C", "C", "Si", "Si", "Si", "Si", "Si", "Si", "Si", "Si", "C", "C", "C", "C", "C", "C", "C", "C", "Si", "Si", "Si", "Si", "Si", "Si", "Si", "Si", "C", "C", "C", "C", "C", "C", "C", "C", "Si", "Si", "Si", "Si", "Si", "Si", "Si", "Si", "C", "C", "C", "C", "C", "C", "C", "C", "Si", "Si", "Si", "Si", "Si", "Si", "Si", "Si", "C", "C", "C", "C", "C", "C", "C", "C", "Si", "Si", "Si", "Si", "Si", "Si", "Si", "Si", "C", "C", "C", "C", "C", "C", "C", "C", "Si", "Si", "Si", "Si", "Si", "Si", "Si", "Si", "O", "O", "O", "O", "O", "O", "O", "V", "O", "Sr", "Sr", "O", "Sr", "Sr", "O", "Sr", "O", "O", "O", "V", "V", "V", "V", "V", "O", "O", "O", "O", "O", "O", "O", "O", "O", "O", "Sr", "Sr", "Sr", "Sr", "Sr", "O", "O", "O", "O", "O", "V", "V", "V", "V", "V", "O", "O", "O", "O", "O", "O", "O", "O", "O", "O"], "cartesian_positions_angstrom": [[4.068, 5.284, -14.203], [2.076, 10.128, -14.218], [3.077, 7.697, -14.138], [1.788, 4.075, -14.073], [-1.792, 5.176, -14.102], [-0.64, 2.836, -14.032], [0.621, 6.414, -14.04], [-0.449, 9.143, -13.956], [-3.079, 7.702, -14.027], [-5.716, 6.258, -13.95], [1.148, 10.557, -11.812], [-0.322, 9.264, -12.255], [-5.836, 6.141, -12.251], [-4.422, 7.357, -11.901], [-1.736, 8.05, -11.902], [-1.147, 11.004, -11.807], [0.668, 7.769, -11.623], [-0.667, 1.483, -11.622], [-2.757, 4.646, -11.117], [2.755, 4.599, -11.115], [-0.002, 4.623, -11.132], [3.079, 7.7, -11.072], [4.232, 4.694, -10.356], [-4.235, 4.553, -10.357], [-4.201, 7.664, -10.282], [1.637, 7.689, -10.329], [-1.961, 7.739, -10.283], [-1.4, 4.645, -10.224], [1.397, 4.602, -10.223], [-1.638, 1.559, -10.329], [1.589, 9.234, -9.291], [-1.553, 9.317, -9.338], [-1.492, 6.203, -9.253], [1.491, 3.043, -9.252], [-4.606, 6.087, -9.338], [1.502, 6.176, -9.241], [4.566, 6.169, -9.292], [-1.506, 3.071, -9.242], [0.0, 9.279, -8.223], [-0.002, 12.279, -8.224], [3.06, 3.102, -8.154], [3.101, 9.23, -8.128], [-0.003, 6.206, -8.128], [-3.062, 6.145, -8.155], [0.001, 3.039, -8.132], [3.053, 6.168, -8.131], [-0.005, 7.75, -7.098], [0.0, 10.778, -7.11], [-3.079, 7.702, -7.105], [-3.072, 4.617, -7.076], [3.079, 7.697, -7.07], [-0.003, 4.621, -7.086], [0.002, 1.494, -7.1], [3.069, 4.627, -7.076], [-1.538, 7.71, -5.988], [-1.535, 10.775, -5.99], [1.534, 10.779, -5.987], [1.53, 7.714, -5.98], [-4.62, 7.688, -5.99], [-1.532, 4.619, -5.973], [4.627, 7.684, -5.978], [1.53, 4.622, -5.975], [-1.535, 3.074, -4.909], [-1.538, 6.166, -4.912], [-4.616, 6.157, -4.91], [1.537, 3.074, -4.913], [1.535, 6.166, -4.91], [1.538, 9.245, -4.906], [-1.541, 9.241, -4.91], [4.619, 6.15, -4.908], [0.0, 0.0, -3.81], [0.0, 3.079, -3.81], [-3.079, 3.079, -3.81], [-3.079, 6.157, -3.81], [3.079, 3.079, -3.81], [3.079, 6.157, -3.81], [0.0, 6.157, -3.81], [0.0, 9.236, -3.81], [0.0, 1.539, -2.721], [0.0, 4.618, -2.721], [-3.079, 4.618, -2.721], [-3.079, 7.696, -2.721], [3.079, 4.618, -2.721], [3.079, 7.696, -2.721], [0.0, 7.696, -2.721], [0.0, 10.775, -2.721], [1.539, 10.775, -1.633], [1.539, 1.539, -1.633], [4.618, 7.696, -1.633], [-1.539, 4.618, -1.633], [-1.539, 7.696, -1.633], [4.618, 4.618, -1.633], [1.539, 4.618, -1.633], [1.539, 7.696, -1.633], [-4.618, 6.157, -0.544], [1.539, 3.079, -0.544], [-1.539, 3.079, -0.544], [-1.539, 6.157, -0.544], [-1.539, 9.236, -0.544], [4.618, 6.157, -0.544], [1.539, 6.157, -0.544], [1.539, 9.236, -0.544], [-3.079, 3.079, 0.544], [-3.079, 6.157, 0.544], [0.0, 0.0, 0.544], [0.0, 3.079, 0.544], [0.0, 6.157, 0.544], [0.0, 9.236, 0.544], [3.079, 3.079, 0.544], [3.079, 6.157, 0.544], [-3.079, 4.618, 1.633], [-3.079, 7.696, 1.633], [0.0, 1.539, 1.633], [0.0, 4.618, 1.633], [0.0, 7.696, 1.633], [0.0, 10.775, 1.633], [3.079, 4.618, 1.633], [3.079, 7.696, 1.633], [4.618, 7.696, 2.721], [-1.539, 4.618, 2.721], [-4.618, 4.618, 2.721], [1.539, 1.539, 2.721], [1.539, 4.618, 2.721], [1.539, 7.696, 2.721], [-1.539, 7.696, 2.721], [4.618, 4.618, 2.721], [-1.539, 3.079, 3.81], [-1.539, 6.157, 3.81], [-4.618, 6.157, 3.81], [1.539, 3.079, 3.81], [1.539, 6.157, 3.81], [1.539, 9.236, 3.81], [-1.539, 9.236, 3.81], [4.618, 6.157, 3.81], [0.006, 0.012, 4.888], [0.003, 3.072, 4.897], [-3.078, 3.074, 4.89], [-3.079, 6.157, 4.893], [3.075, 3.076, 4.893], [3.075, 6.158, 4.889], [0.0, 6.158, 4.893], [-0.001, 9.228, 4.89], [0.006, 10.783, 5.958], [3.077, 7.694, 5.991], [0.003, 4.614, 5.986], [-3.074, 4.614, 5.991], [3.065, 4.618, 5.99], [-0.005, 7.687, 6.002], [-3.083, 7.694, 6.001], [0.009, 1.54, 6.015], [4.632, 4.641, 7.021], [1.533, 10.753, 7.046], [-1.532, 4.605, 7.064], [1.549, 7.682, 7.081], [4.603, 7.695, 7.084], [-1.558, 7.694, 7.085], [1.524, 4.622, 7.078], [-4.593, 7.691, 7.109], [-1.51, 9.262, 8.115], [1.531, 9.217, 8.15], [4.588, 6.159, 8.164], [-1.522, 3.075, 8.165], [-4.629, 6.131, 8.178], [1.526, 6.16, 8.194], [-1.547, 6.15, 8.203], [1.559, 3.065, 8.242], [-3.082, 3.346, 9.232], [3.161, 3.564, 9.126], [-3.097, 5.674, 9.158], [6.119, 6.134, 9.174], [0.005, 9.238, 9.186], [0.0, 6.17, 9.238], [-0.018, 3.053, 9.243], [3.058, 5.86, 9.285], [-0.08, 1.485, 9.96], [-0.001, 10.765, 10.016], [-0.037, 7.722, 10.022], [-0.003, 4.618, 10.088], [-2.51, 9.229, 10.691], [-3.124, 6.24, 10.738], [2.954, 6.379, 10.814], [-3.236, 7.853, 11.484], [1.432, 2.257, 11.851], [2.026, 4.665, 12.509], [3.123, 7.829, 12.85], [-2.519, 7.638, 13.007], [-0.405, 9.037, 13.087], [-1.752, 5.206, 13.095], [0.592, 6.609, 13.055], [-5.643, 6.418, 13.147], [1.922, 10.17, 13.068], [4.478, 5.197, 13.094], [-0.808, 2.818, 13.111], [-0.462, 2.818, 14.81], [4.326, 5.256, 14.868], [-2.978, 7.738, 15.02], [1.971, 10.204, 14.872], [0.669, 6.516, 14.869], [5.005, 7.102, 14.947], [-2.389, 9.548, 14.956], [-3.606, 5.912, 14.842], [1.328, 8.364, 14.955], [0.094, 4.654, 14.856], [-2.415, 3.484, 15.007], [2.535, 5.887, 14.822], [1.311, 2.16, 14.847], [0.097, 10.793, 14.968], [-1.134, 7.106, 15.055], [3.22, 7.748, 16.745], [1.926, 4.044, 16.778], [-5.517, 6.504, 16.813], [-0.543, 9.0, 16.798], [-1.745, 5.247, 16.847], [-0.51, 2.873, 16.827], [4.346, 5.263, 16.804], [-3.05, 7.667, 16.847], [1.945, 10.272, 16.844], [0.735, 6.45, 16.82], [-0.49, 2.851, 18.75], [4.374, 5.274, 18.734], [-3.05, 7.7, 18.782], [1.894, 10.175, 18.648], [0.742, 6.541, 18.642], [5.034, 7.118, 18.668], [-2.423, 9.577, 18.679], [-3.658, 5.861, 18.853], [1.32, 8.356, 18.637], [0.126, 4.692, 18.819], [-2.386, 3.45, 18.783], [2.55, 5.912, 18.732], [1.311, 2.193, 18.701], [0.068, 10.789, 18.714], [-1.142, 7.108, 18.773]]}, "structure_relaxed_in_r2scan": {"lattice_angstrom": [[6.157, 6.157, 0.0], [-6.157, 6.157, 0.0], [1.279, -2.399, 34.712]], "species": ["Sr", "Sr", "O", "O", "O", "Sr", "Sr", "O", "Sr", "O", "O", "V", "V", "O", "O", "O", "O", "O", "O", "O", "O", "O", "Si", "Si", "Si", "Si", "Si", "Si", "Si", "Si", "C", "C", "C", "C", "C", "C", "C", "C", "Si", "Si", "Si", "Si", "Si", "Si", "Si", "Si", "C", "C", "C", "C", "C", "C", "C", "C", "Si", "Si", "Si", "Si", "Si", "Si", "Si", "Si", "C", "C", "C", "C", "C", "C", "C", "C", "Si", "Si", "Si", "Si", "Si", "Si", "Si", "Si", "C", "C", "C", "C", "C", "C", "C", "C", "Si", "Si", "Si", "Si", "Si", "Si", "Si", "Si", "C", "C", "C", "C", "C", "C", "C", "C", "Si", "Si", "Si", "Si", "Si", "Si", "Si", "Si", "C", "C", "C", "C", "C", "C", "C", "C", "Si", "Si", "Si", "Si", "Si", "Si", "Si", "Si", "C", "C", "C", "C", "C", "C", "C", "C", "Si", "Si", "Si", "Si", "Si", "Si", "Si", "Si", "C", "C", "C", "C", "C", "C", "C", "C", "Si", "Si", "Si", "Si", "Si", "Si", "Si", "Si", "C", "C", "C", "C", "C", "C", "C", "C", "Si", "Si", "Si", "Si", "Si", "Si", "Si", "Si", "O", "O", "O", "O", "O", "O", "O", "V", "O", "Sr", "Sr", "O", "Sr", "Sr", "O", "Sr", "O", "O", "O", "V", "V", "V", "V", "V", "O", "O", "O", "O", "O", "O", "O", "O", "O", "O", "Sr", "Sr", "Sr", "Sr", "Sr", "O", "O", "O", "O", "O", "V", "V", "V", "V", "V", "O", "O", "O", "O", "O", "O", "O", "O", "O", "O"], "cartesian_positions_angstrom": [[4.081, 5.292, -14.266], [2.059, 10.127, -14.287], [3.092, 7.708, -14.174], [1.79, 4.102, -14.114], [-1.815, 5.168, -14.137], [-0.651, 2.829, -14.111], [0.63, 6.412, -14.102], [-0.477, 9.122, -13.986], [-3.079, 7.701, -14.065], [-5.708, 6.287, -13.973], [1.141, 10.53, -11.818], [-0.336, 9.255, -12.294], [-5.822, 6.143, -12.287], [-4.378, 7.342, -11.877], [-1.772, 8.043, -11.88], [-1.138, 11.027, -11.813], [0.615, 7.737, -11.576], [-0.605, 1.504, -11.563], [-2.759, 4.626, -11.096], [2.761, 4.611, -11.094], [-0.0, 4.619, -11.109], [3.081, 7.696, -11.052], [4.251, 4.7, -10.374], [-4.25, 4.538, -10.379], [-4.22, 7.656, -10.28], [1.628, 7.681, -10.335], [-1.937, 7.738, -10.282], [-1.4, 4.633, -10.219], [1.4, 4.605, -10.22], [-1.627, 1.557, -10.328], [1.582, 9.229, -9.28], [-1.54, 9.324, -9.328], [-1.492, 6.191, -9.243], [1.491, 3.047, -9.242], [-4.616, 6.07, -9.328], [1.505, 6.173, -9.225], [4.575, 6.165, -9.275], [-1.506, 3.066, -9.223], [0.004, 9.277, -8.224], [-0.003, 12.274, -8.223], [3.065, 3.099, -8.174], [3.099, 9.227, -8.141], [-0.0, 6.199, -8.133], [-3.065, 6.139, -8.173], [-0.001, 3.038, -8.133], [3.056, 6.168, -8.141], [-0.002, 7.743, -7.089], [0.0, 10.776, -7.095], [-3.079, 7.698, -7.105], [-3.073, 4.615, -7.072], [3.078, 7.697, -7.061], [0.0, 4.618, -7.073], [0.002, 1.495, -7.088], [3.072, 4.622, -7.072], [-1.538, 7.707, -5.996], [-1.535, 10.773, -5.992], [1.535, 10.778, -5.992], [1.531, 7.713, -5.982], [-4.619, 7.687, -5.995], [-1.533, 4.618, -5.981], [4.625, 7.681, -5.982], [1.533, 4.619, -5.981], [-1.536, 3.074, -4.903], [-1.538, 6.163, -4.906], [-4.614, 6.156, -4.904], [1.538, 3.074, -4.906], [1.536, 6.164, -4.903], [1.539, 9.244, -4.899], [-1.543, 9.238, -4.904], [4.618, 6.15, -4.899], [0.0, 0.0, -3.81], [0.0, 3.079, -3.81], [-3.079, 3.079, -3.81], [-3.079, 6.157, -3.81], [3.079, 3.079, -3.81], [3.079, 6.157, -3.81], [0.0, 6.157, -3.81], [0.0, 9.236, -3.81], [0.0, 1.539, -2.721], [0.0, 4.618, -2.721], [-3.079, 4.618, -2.721], [-3.079, 7.696, -2.721], [3.079, 4.618, -2.721], [3.079, 7.696, -2.721], [0.0, 7.696, -2.721], [0.0, 10.775, -2.721], [1.539, 10.775, -1.633], [1.539, 1.539, -1.633], [4.618, 7.696, -1.633], [-1.539, 4.618, -1.633], [-1.539, 7.696, -1.633], [4.618, 4.618, -1.633], [1.539, 4.618, -1.633], [1.539, 7.696, -1.633], [-4.618, 6.157, -0.544], [1.539, 3.079, -0.544], [-1.539, 3.079, -0.544], [-1.539, 6.157, -0.544], [-1.539, 9.236, -0.544], [4.618, 6.157, -0.544], [1.539, 6.157, -0.544], [1.539, 9.236, -0.544], [-3.079, 3.079, 0.544], [-3.079, 6.157, 0.544], [0.0, 0.0, 0.544], [0.0, 3.079, 0.544], [0.0, 6.157, 0.544], [0.0, 9.236, 0.544], [3.079, 3.079, 0.544], [3.079, 6.157, 0.544], [-3.079, 4.618, 1.633], [-3.079, 7.696, 1.633], [0.0, 1.539, 1.633], [0.0, 4.618, 1.633], [0.0, 7.696, 1.633], [0.0, 10.775, 1.633], [3.079, 4.618, 1.633], [3.079, 7.696, 1.633], [4.618, 7.696, 2.721], [-1.539, 4.618, 2.721], [-4.618, 4.618, 2.721], [1.539, 1.539, 2.721], [1.539, 4.618, 2.721], [1.539, 7.696, 2.721], [-1.539, 7.696, 2.721], [4.618, 4.618, 2.721], [-1.539, 3.079, 3.81], [-1.539, 6.157, 3.81], [-4.618, 6.157, 3.81], [1.539, 3.079, 3.81], [1.539, 6.157, 3.81], [1.539, 9.236, 3.81], [-1.539, 9.236, 3.81], [4.618, 6.157, 3.81], [0.004, 0.012, 4.898], [0.002, 3.069, 4.906], [-3.077, 3.072, 4.905], [-3.08, 6.151, 4.907], [3.075, 3.071, 4.904], [3.075, 6.161, 4.904], [0.003, 6.16, 4.902], [-0.002, 9.225, 4.9], [0.005, 10.783, 5.951], [3.083, 7.695, 5.996], [0.005, 4.615, 5.976], [-3.074, 4.61, 5.991], [3.067, 4.614, 5.988], [-0.002, 7.688, 5.994], [-3.084, 7.69, 5.998], [0.007, 1.539, 6.007], [4.636, 4.637, 7.028], [1.53, 10.743, 7.063], [-1.526, 4.598, 7.08], [1.548, 7.699, 7.098], [4.61, 7.71, 7.11], [-1.551, 7.684, 7.088], [1.519, 4.62, 7.083], [-4.603, 7.678, 7.116], [-1.503, 9.248, 8.103], [1.535, 9.23, 8.157], [4.59, 6.156, 8.159], [-1.514, 3.09, 8.167], [-4.635, 6.126, 8.166], [1.517, 6.163, 8.171], [-1.542, 6.151, 8.192], [1.56, 3.054, 8.232], [-3.07, 3.313, 9.359], [3.168, 3.547, 9.096], [-3.1, 5.658, 9.141], [6.123, 6.126, 9.175], [0.011, 9.232, 9.178], [0.001, 6.167, 9.231], [-0.02, 3.048, 9.242], [3.041, 5.856, 9.251], [-0.069, 1.474, 9.952], [-0.01, 10.76, 9.999], [-0.046, 7.718, 10.008], [0.007, 4.622, 10.068], [-2.542, 9.266, 10.668], [-3.133, 6.286, 10.696], [2.883, 6.284, 10.788], [-3.278, 7.886, 11.458], [1.388, 2.281, 11.83], [1.991, 4.66, 12.59], [3.069, 7.901, 12.647], [-2.568, 7.679, 12.98], [-0.449, 9.079, 13.085], [-1.769, 5.213, 13.034], [0.56, 6.636, 13.026], [-5.702, 6.485, 13.139], [1.872, 10.197, 13.034], [4.454, 5.243, 13.076], [-0.865, 2.83, 13.096], [-0.509, 2.869, 14.814], [4.287, 5.304, 14.867], [-2.998, 7.758, 15.009], [1.937, 10.246, 14.83], [0.647, 6.571, 14.857], [4.976, 7.133, 14.956], [-2.415, 9.595, 14.941], [-3.639, 5.945, 14.818], [1.282, 8.394, 14.938], [0.051, 4.686, 14.825], [-2.457, 3.53, 14.989], [2.505, 5.92, 14.814], [1.274, 2.212, 14.816], [0.076, 10.835, 14.959], [-1.178, 7.152, 15.031], [3.184, 7.785, 16.708], [1.89, 4.069, 16.739], [-5.555, 6.545, 16.786], [-0.572, 9.039, 16.775], [-1.777, 5.279, 16.82], [-0.551, 2.908, 16.804], [4.312, 5.301, 16.797], [-3.097, 7.708, 16.827], [1.917, 10.305, 16.831], [0.69, 6.48, 16.799], [-0.505, 2.872, 18.743], [4.321, 5.301, 18.714], [-3.075, 7.733, 18.76], [1.871, 10.219, 18.608], [0.692, 6.561, 18.616], [4.991, 7.15, 18.655], [-2.45, 9.62, 18.666], [-3.684, 5.903, 18.835], [1.283, 8.384, 18.628], [0.077, 4.714, 18.806], [-2.447, 3.493, 18.784], [2.503, 5.934, 18.728], [1.267, 2.234, 18.691], [0.06, 10.818, 18.71], [-1.178, 7.139, 18.752]]}}], "notes_on_the_results": {"notes": ["at electron barriers under 0.02 eV the Fermi level is inside r²SCAN's own conduction band, whose electrons may hold the barrier up", "a negative interface energy may mean that the two crystals gain by reacting, or may come from where a free chemical potential was put in its range. The barrier is that of the arrangements found, and another search could give a different one", "the search could add or remove atoms at the chemical potentials given, as if from a reservoir, and the interface energy includes what that gained; had the two crystals been their only source, with pure elements left over, the same cells would give 2.96 J/m², or less if those elements reacted in turn"]}, "run_times": ["structure search with the learned potential PET-MAD (233 atoms): 1,724 s on 16 vCPUs (AMD EPYC).", "r²SCAN relaxation in our DFT code (233 atoms): 678 s on 16 vCPUs (Intel Xeon).", "r²SCAN single point in our DFT code (233 atoms): 1,429 s on 16 vCPUs (Intel Xeon)."]}